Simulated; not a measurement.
{"film": "Ir", "face": "Ir(111)", "precursor": "Ir(EtCp)(chd)", "co_reactants": ["HCOOH"], "abbreviations": {"EtCpH": "1-ethylcyclopentadiene, C7H10", "EtCp": "ethylcyclopentadienyl, C7H9", "chd": "1,3-cyclohexadiene, C6H8", "C6H6": "benzene, C6H6"}, "about": "A calculated cycle of thermal atomic layer deposition (ALD), in growth on one face of the film itself, so it says nothing of nucleation on another material. Its values are calculated, and use a measurement only where they say so. The precursor and the process may never have been tried, and volatility wasn't calculated. * marks an adsorbed species, (g) a gas and (s) a solid. Formulas show which atoms are joined, and no multiple bonds.", "caveat": "In rev-vdW-DF2's tests of this slab with Cl, CO and an adatom, a finer k-mesh than the energies' moved an energy of adsorption by up to 0.02 eV (1.0%), a wider cell (where the site was the same) by 0.05 eV (2.3%), and more held layers by 0.06 eV (2.9%), where the percentages are of those energies' mean size.", "series": ["Thermal ALD on Ir(111) with HCOOH, in which the metal's precursor changes", "Thermal ALD on Ir(111) from Ir(EtCp)(chd), in which the co-reactant changes", "Thermal ALD from Ir(EtCp)(chd) and HCOOH, in which the film or its face changes"], "conditions": "Ir(EtCp)(chd) at 10 Pa for 2 s, then HCOOH at 100 Pa for 10 s, each followed by 5 s in vacuum.", "method": {"slab": "The slab was cut from the crystal at rev-vdW-DF2's lattice (a = 3.859 Å), and is 11.1 Å thick, with its lowest 67% of atoms held.", "dft": "Plane-wave PAW DFT in our DFT code. Each adsorbed fragment and each step was calculated alone on a slab about 11 to 14 Å wide. Learned potentials proposed poses and paths, and rev-vdW-DF2 gave the structures and the adsorbates' harmonic vibrations. r²SCAN+rVV10, optB88-vdW and RPBE are single points on those. optB88-vdW is close kin to rev-vdW-DF2, so their agreement shows little. RPBE has no dispersion, and can leave a molecule unbound on those structures, which acts as a false barrier to its landing, so its kinetics means little for bulky precursors.", "network": "The steps were listed by rule: the loss of each ligand, the scissions of small fragments, chosen transfers of H and of ligands, and the ways to volatile products. A step outside that list may be faster. A metal complex or silane that any of our cycles doses is taken only in the pose in which it lands, even where a step makes it on the face. Some have a form that is lower by 0.2 to about 2 eV, so such a step can be far too slow. A larger ligand breaks down only by the one or two routes that a rough search with the learned potential PET-MAD found easiest, and takes H in one order. That choice matters: for one Ru precursor, adding other cycles' carbon fragments cut the growth 7 to 600 times, and the precursor's own deposition thousands of times.", "rates": "Harmonic transition-state theory, on the adsorbates' own modes less a saddle's lowest, with those under 50 cm⁻¹ raised to that, and ideal gases with their full entropy. There's no tunnelling, and equivalent paths count once. Diffusion and a molecule's landing in its adsorbed state are assumed to have no barrier. An atom joins or leaves a solid, with no barrier, as a bare adatom. On a flat face a lone one usually lies well above the solid, so the last ligand may leave more easily at a real step or island. A metal atom can also do so with one of the face's O, as at a kink, and in a further run with one halogen. Either can give etching, which may or may not be real. Where DFT's layers of a compound film's own elements, or of Al or Zn, gather into islands, atoms also pass straight between those and the solids, which can speed etching as well as growth, though a step's values are a lone adatom's. Other atoms first have to leave theirs.", "simulation": "Our own mean-field rate equations, with 15 sites a nm² and nothing fitted to measurements, ran from the clean face for up to 100 cycles. Residues can go on building up for thousands, so even a growth that isn't marked as still changing may later fall, or stop. By-products never return, one with a metal, Si or B but no C or H leaves no faster than its vapour pressure in that functional allows (where it isn't also a reactant, and the calculated solids and 100 Pa of O2 can make it up; RPBE's is often many powers of ten above the others', and can give false etching), and the face keeps its structure. In a cycle, residues stay on top and block the face, and a solid that their chemical potentials favour is only noted. The precursor was also run by itself, on the steps that all its cycles on this face share, and once more with its metal's carbides, nitrides, oxides and phosphides free to grow and one atomic layer of the film within reach. Any carbon of its own can also become graphite, with no barrier, in a third such run, and in no other. In those three its own O, and its N except on a nitride, are crowded as its other fragments are. No other solid has a surface of its own, so the model can miss the growth of an oxide that ends a real window. The cycles ended sooner only where they repeated exactly, or were very slow to integrate. Any others are marked as still changing if their deposit varied by over 5% plus 0.005 atoms a nm² in the last 30, unless they swing. A swing's mean can depend on the time steps. Bare foreign adatoms that are under 1e-20 a site name no solid, unless the face also holds islands of them, or bare carbon chains.", "crowding": "A fragment's binding weakens as in DFT's layers of it, or of one with the same two or more atoms other than H, and steeply beyond the densest, which a small cell can make too sharp for a large ligand. Any other, and NH3, is raised by the layer's spreading pressure times its van der Waals footprint, and if it's volatile by at most its binding. Any attraction in DFT's layers is left out, unless single atoms gather into islands. A gas with a calculated vapour pressure counts as volatile above 1e-4 Pa, a sharp switch that can itself start or stop the growth. Only this cycle's own layers lend their curves, so another cycle on this face may crowd the same fragment differently. A molecule that may lie on top of the layer takes almost no room, so one that evaporates slowly can pile up past a layer. A metal complex's saddle is raised as its reactants are, and any other by the mean of its two sides. There are no hydrogen bonds between unlike species, so NH3 and H2O are hindered too much. In 5678 of our rev-vdW-DF2 calculations of a fragment or a saddle in a layer of another, made after this rule was chosen, the mean rise was 0.52 eV, and 0.80 eV by this rule, whose mean error was 0.50 eV (77% of the rises' mean size). 40% of those layers were of O, CO, Cl or F, and 75% on pure metals. A full layer can jam, since a step's products need their whole size in it, which can give a false lack of growth. Growth can be very sensitive to those sizes: making one residue 7% smaller cut one cycle's a hundredfold, and giving fragments that differ only in H their own sizes, in place of one, moved some onsets by over 200 K, in several functionals alike. The model also assumes that H crowds only H, that bare metal atoms crowd only each other, that a co-reactant's own O, N, halogen, Si, B, Al or Zn species crowd only each other (but for O beside a halide or oxide precursor), and that all the rest crowd each other. In DFT's layers those groups do crowd each other. The assumption stands in for a real layer's defects and for reactions on top of it, so the groups' amounts can add up to more than a real face holds. One further run has a single group. Where a layer was calculated in two cells, and its lone fragment binds more strongly in the wider one than in the narrower, that gain is left out, as is any smaller repulsion."}, "checks_against_measurements": ["This model missed our pass mark against published processes (70% of each outcome right, and temperatures within 50 K, better than guessing their median and 75% in order). So did an earlier version, whose cases guided its changes. It ran at its own doses, on flat faces, and is fitted to no case, but wasn't built blind to any. Growth counted, self-limited or not, at any temperature that the paper tried, unless one foreign solid stayed favoured. The figures are rev-vdW-DF2's. Its new cases are too few for a pass. Of 6 processes that grew the metal, it grew it in 3, but all of those are just old cases with one more dose. In 6 that grew an oxide or a nitride, it grew no metal, but nothing else either. For 7 precursors, its temperatures of decomposition were a mean 219 K from the published ones (42% of the absolute temperature; +162 K with its sign), or 120 K (23%; +40 K) if their carbon can become graphite, against 85 K for guessing their median. Many of the published ones are only upper bounds, and one is disputed. On the old cases, which are no test of the changes, it grew the metal in 19 of the 24 that did (RPBE in 4, and rev-vdW-DF2 in 2 if every adsorbate crowds every other), and wrongly in 3 of the 11 that didn't. It was off by 78 K (16%; +58 K) in 18 lowest reported temperatures of growth, against 47 K for guessing, and by 267 K (50%; +255 K) in 8 of decomposition, or 126 K (24%; +37 K) with graphite, against 86 K. Temperatures outside 50 to 650 °C count as those ends, and without graphite 9 of the 15 precursors didn't decompose below 650 °C. Most of the processes that grew the metal burn the ligands of Ru, Rh or Ir, and none confirms the model's growth from a chloride, or of a silicide or an aluminide.", "Against the tabulated enthalpies of 26 whole reactions of 12 precursors (halides, carbonyls and RuO₄), for each molecule of precursor, the mean absolute error was 1.57 eV (47% of the mean size) in rev-vdW-DF2, 1.59 (47%) in r²SCAN+rVV10, 1.94 (57%) in optB88-vdW and 1.76 (52%) in RPBE. Every one was too far uphill in every method, so the methods' spread doesn't show this error. VASP repeated three of them in all but RPBE, and was a further 0.05 to 0.36 eV uphill (2% to 13% of the error). In rev-vdW-DF2, 93 differences between them of over 0.3 eV (5.1 on average) were 15% off, and 95% had the right sign. So rev-vdW-DF2 missed our pass mark (0.5 eV and 15%). For 3 that burn two precursors' ligands, the mean absolute error was 5.53 eV (8.9% of the mean size) in rev-vdW-DF2, 4.46 (7.1%) in r²SCAN+rVV10, 5.67 (9.1%) in optB88-vdW and 4.88 (7.8%) in RPBE. So rev-vdW-DF2 missed our pass mark (the same).", "Against 15 barriers of small molecules on Ru, Rh, Ir and NiAl, derived from measurements (three are those of functionals that match molecular beams, one of them RPBE), the mean absolute error was 0.41 eV (46% of the mean size) in rev-vdW-DF2, 0.50 (55%) in r²SCAN+rVV10, 0.35 (39%) in optB88-vdW and 0.16 (18%) in RPBE. On average rev-vdW-DF2 put the 7 from the gas 0.56 eV (77%) too low, the 5 splittings on the surface 0.29 eV (31%) too low and the 3 recombinations 0.28 eV (22%) too high. In rev-vdW-DF2, 29 differences between them of over 0.2 eV (0.87 on average) were 58% off, and 86% had the right sign. So rev-vdW-DF2 missed our pass mark (0.2 eV and 25%, with differences under 50% off and 85% right in sign). RPBE met it. Trends between faces are barely tested. No measured case had a halogen, a precursor or a large ligand, or was on Mo or a silicide.", "Against 9 binding energies of H, O and small molecules on Ru, Rh and Ir, derived from measurements, the mean absolute error was 0.33 eV (29% of the mean size) in rev-vdW-DF2, 0.49 (43%) in r²SCAN+rVV10, 0.33 (29%) in optB88-vdW and 0.29 (25%) in RPBE. In rev-vdW-DF2, all of them were too strong. RPBE's error is mostly that of NH₃ and two alkanes, which it binds too weakly or not at all. In rev-vdW-DF2, 7 differences between them of over 0.2 eV (0.61 on average) were 25% off, and 100% had the right sign. So rev-vdW-DF2 missed our pass mark (0.2 eV and 25%, with differences under 50% off and 85% right in sign). Trends between faces are barely tested. No measured case had a halogen, a precursor or a large ligand, or was on Mo or a compound."], "this_network": {"fragments": 85, "steps": {"with a saddle": 114, "with no saddle on their lowest proposed path": 1, "with an estimated top": 4}, "layers": 13}, "how_steps_are_given": "Each functional's list is the reaction energy and the barrier (electronic, in eV), and log10 of the rate constant per second at 200, 300 and 400 °C. All are for the bare face, and count from reactants that lie apart, so crowding changes them. A rate is the constant times each reactant's coverage, and a landing's is for one site at its dose's pressure. The bonds and the prefactor are rev-vdW-DF2's, and the prefactor goes with the electronic barrier at 300 °C. The lists of fastest steps rank only scissions, chosen transfers and desorption, and not additions or most other reverse steps, which may be faster.", "cycle": {"simulation": "rev-vdW-DF2's at 400 °C", "outcome": "self-limited growth, with solid C favoured", "its last cycle's balance for each Ir atom, to two figures, without traces but with side reactions, which an endless supply of gas can make huge": "Ir(EtCp)(chd)(g) + 280000 HCOOH(g) → Ir(s) + 0.52 C6H6(g) + 270000 CO2(g) + 2800 CO(g) + 270000 H2(g) + 2700 H2O(g)", "route": "One closed route along that cycle's net flows, for one unit of Ir. Others run beside it, so its net reaction needn't be the balance.", "net": {"reaction": "Ir(EtCp)(chd)(g) + 13 HCOOH(g) → Ir(s) + 26 CO(g) + 43/2 H2(g)", "electronic energy, and free energy at 200, 300 and 400 °C with each gas at 1 bar, in eV": {"rev-vdW-DF2": [31.77, 3.86, -0.79, -5.47], "r²SCAN+rVV10": [34.64, 6.73, 2.09, -2.59], "optB88-vdW": [29.46, 1.55, -3.1, -7.78], "RPBE": [27.04, -0.87, -5.52, -10.2]}, "agreement": "The functionals disagree on the sign at 300 °C, where they differ by up to 7.61 eV, or 265% of its mean size.", "by_other_methods": {"about": "Enthalpy at 298 K, partly from measurement. The gases and the solid's free atoms are in each method, in Gaussians, with rev-vdW-DF2's vibrations. The atoms condense by their elements' measured enthalpies of sublimation (CRC Handbook, 2000), and a compound forms from its elements in rev-vdW-DF2. It has no spin–orbit coupling, whose lowering of a heavy atom would put deposition further downhill. No rate or simulation uses it. Against the tabulated enthalpies of 12 reductions of gaseous halides and oxides by H₂, the mean absolute error was 0.46 eV (20% of the mean size) in ωB97M-V, 0.55 (23%) in ωB97M(2) and 0.35 (15%) in CCSD(T). So ωB97M-V missed our pass mark (0.5 eV and 15%). On the 26 reactions by which the slabs' methods were checked, the mean absolute error was 0.72 eV (21% of the mean size) in ωB97M-V, 0.85 (25%) in ωB97M(2) and 0.32 (9.4%) in CCSD(T). On the 3 that burn ligands, the mean absolute error was 1.68 eV (2.7% of the mean size) in ωB97M-V, 1.68 (2.7%) in ωB97M(2) and 0.32 (2.1%) in CCSD(T) (on the 1 that gave a value). No scored case had Rh or Ir.", "enthalpy_at_25_°C_eV": {"CCSD(T)": 18.72, "ωB97M-V": 20.52, "ωB97M(2)": 20.38}}}, "doses": [{"dose": "Ir(EtCp)(chd)", "sum": "Ir(EtCp)(chd)(g) → Ir(s) + CCHCHC(C)CHC* + CCHCHCHC* + 11/2 H2(g) + C*", "steps": [{"step": "Ir(EtCp)(chd)(g) → Ir(EtCp)(chd)*", "rev-vdW-DF2": [-1.29, 0.0, 3.6, 3.6, 3.5], "r²SCAN+rVV10": [-1.71, 0.0, 3.6, 3.6, 3.5], "optB88-vdW": [-1.39, 0.0, 3.6, 3.6, 3.5], "RPBE": [0.55, 0.55, -7.9, -6.9, -6.1]}, {"step": "Ir(EtCp)(chd)* → Ir(chd)* + (EtCp)*", "note": "Its top is the highest of several saddles.", "rev-vdW-DF2": [-2.9, 0.42, 9.3, 9.9, 10.4], "r²SCAN+rVV10": [-3.12, 0.38, 9.8, 10.3, 10.7], "optB88-vdW": [-2.75, 0.55, 8.0, 8.8, 9.4], "RPBE": [-2.21, 1.06, 2.5, 4.3, 5.6], "bonds_at_the_saddle": "Ir–C 2.13 Å", "log10_prefactor": 13.6}, {"step": "Ir(chd)* → Ir(cyclo[CH2CHCHCHCHCH])* + H*", "rev-vdW-DF2": [-0.08, 0.57, 8.1, 8.8, 9.4], "r²SCAN+rVV10": [-0.14, 0.59, 7.8, 8.7, 9.2], "optB88-vdW": [-0.04, 0.58, 8.0, 8.8, 9.3], "RPBE": [0.04, 0.87, 4.9, 6.2, 7.2], "bonds_at_the_saddle": "C–H 1.53 Å", "log10_prefactor": 13.9}, {"step": "(EtCp)* → cyclo[C(CHCH3)CHCHCHCH]* + H*", "rev-vdW-DF2": [-0.56, 0.42, 9.7, 10.3, 10.8], "r²SCAN+rVV10": [-0.69, 0.35, 10.5, 10.9, 11.3], "optB88-vdW": [-0.5, 0.51, 8.7, 9.5, 10.0], "RPBE": [-0.36, 0.56, 8.2, 9.0, 9.7], "bonds_at_the_saddle": "C–H 1.39 Å", "log10_prefactor": 14.0}, {"step": "Ir(cyclo[CH2CHCHCHCHCH])* → Ir* + cyclo[CH2CHCHCHCHCH]*", "rev-vdW-DF2": [0.1, 0.68, 4.5, 5.6, 6.4], "r²SCAN+rVV10": [0.0, 0.62, 5.2, 6.2, 6.9], "optB88-vdW": [0.19, 0.78, 3.5, 4.8, 5.7], "RPBE": [0.91, 1.55, -4.7, -2.0, -0.1], "bonds_at_the_saddle": "Ir–C 2.31 Å", "log10_prefactor": 11.6}, {"step": "cyclo[C(CHCH3)CHCHCHCH]* → cyclo[C(CHCH2)CHCHCHCH]* + H*", "rev-vdW-DF2": [-0.11, 0.69, 6.5, 7.6, 8.4], "r²SCAN+rVV10": [-0.17, 0.67, 6.8, 7.9, 8.6], "optB88-vdW": [-0.03, 0.81, 5.4, 6.7, 7.6], "RPBE": [0.09, 0.87, 4.6, 6.1, 7.1], "bonds_at_the_saddle": "C–H 1.48 Å", "log10_prefactor": 13.7}, {"step": "cyclo[C(CHCH2)CHCHCHCH]* → cyclo[C(CHCH)CHCHCHCH]* + H*", "rev-vdW-DF2": [0.07, 0.71, 6.8, 8.0, 8.8], "r²SCAN+rVV10": [-0.05, 0.63, 7.7, 8.7, 9.4], "optB88-vdW": [0.15, 0.82, 5.6, 7.0, 7.9], "RPBE": [0.12, 0.77, 6.1, 7.4, 8.3], "bonds_at_the_saddle": "C–H 1.47 Å", "log10_prefactor": 14.2}, {"step": "cyclo[C(CHCH)CHCHCHCH]* → cyclo[C(CHC)CHCHCHCH]* + H*", "rev-vdW-DF2": [0.06, 0.56, 8.6, 9.4, 10.0], "r²SCAN+rVV10": [0.03, 0.53, 8.9, 9.7, 10.3], "optB88-vdW": [0.1, 0.62, 8.0, 8.9, 9.6], "RPBE": [0.09, 0.58, 8.3, 9.2, 9.8], "bonds_at_the_saddle": "C–H 1.54 Å", "log10_prefactor": 14.3}, {"step": "cyclo[C(CHC)CHCHCHCH]* → cyclo[C(CHC)CCHCHCH]* + H*", "rev-vdW-DF2": [0.53, 1.11, 2.8, 4.6, 5.9], "r²SCAN+rVV10": [0.48, 1.11, 2.7, 4.6, 5.9], "optB88-vdW": [0.61, 1.22, 1.5, 3.6, 5.0], "RPBE": [0.58, 1.19, 1.9, 3.9, 5.3], "bonds_at_the_saddle": "C–H 1.56 Å", "log10_prefactor": 14.3}, {"step": "cyclo[CH2CHCHCHCHCH]* → C6H6* + H*", "rev-vdW-DF2": [-0.47, 0.44, 9.3, 9.9, 10.4], "r²SCAN+rVV10": [-0.54, 0.41, 9.6, 10.2, 10.6], "optB88-vdW": [-0.41, 0.54, 8.2, 9.0, 9.6], "RPBE": [-0.35, 0.55, 8.1, 9.0, 9.6], "bonds_at_the_saddle": "C–H 1.50 Å", "log10_prefactor": 13.8}, {"step": "cyclo[C(CHC)CCHCHCH]* → cyclo[C(CHC)CCCHCH]* + H*", "rev-vdW-DF2": [0.47, 1.09, 3.6, 5.5, 6.9], "r²SCAN+rVV10": [0.55, 1.16, 3.0, 5.0, 6.4], "optB88-vdW": [0.32, 1.01, 4.5, 6.3, 7.5], "RPBE": [0.08, 0.84, 6.3, 7.8, 8.8], "bonds_at_the_saddle": "C–H 1.49 Å", "log10_prefactor": 15.2}, {"step": "C6H6* → cyclo[CCHCHCHCHCH]* + H*", "rev-vdW-DF2": [0.56, 1.2, 2.2, 4.2, 5.7], "r²SCAN+rVV10": [0.47, 1.16, 2.6, 4.5, 5.9], "optB88-vdW": [0.62, 1.29, 1.2, 3.4, 4.9], "RPBE": [0.6, 1.26, 1.6, 3.7, 5.2], "bonds_at_the_saddle": "C–H 1.58 Å", "log10_prefactor": 14.7}, {"step": "cyclo[C(CHC)CCCHCH]* → CCHCHC(C)CHC*", "note": "Its top is the highest of several saddles.", "rev-vdW-DF2": [-0.96, 0.18, 11.5, 11.8, 12.0], "r²SCAN+rVV10": [-1.16, 0.16, 11.7, 11.9, 12.1], "optB88-vdW": [-0.8, 0.26, 10.6, 11.0, 11.3], "RPBE": [-0.69, 0.26, 10.6, 11.0, 11.3], "bonds_at_the_saddle": "C–C 1.81 Å", "log10_prefactor": 13.3}, {"step": "cyclo[CCHCHCHCHCH]* → cyclo[CCCHCHCHCH]* + H*", "rev-vdW-DF2": [0.26, 1.01, 3.8, 5.6, 6.9], "r²SCAN+rVV10": [0.37, 1.17, 2.1, 4.2, 5.7], "optB88-vdW": [0.09, 0.84, 5.6, 7.1, 8.1], "RPBE": [-0.25, 0.51, 9.1, 10.0, 10.7], "bonds_at_the_saddle": "C–H 1.23 Å", "log10_prefactor": 14.5}, {"step": "cyclo[CCCHCHCHCH]* → CCHCHCHCHC*", "rev-vdW-DF2": [-0.6, 1.0, 3.3, 5.1, 6.3], "r²SCAN+rVV10": [-0.85, 1.04, 2.9, 4.7, 6.0], "optB88-vdW": [-0.36, 1.08, 2.5, 4.4, 5.7], "RPBE": [-0.09, 1.03, 3.0, 4.8, 6.1], "bonds_at_the_saddle": "C–C 1.85 Å", "log10_prefactor": 13.9}, {"step": "CCHCHCHCHC* → CCHCHCHCC* + H*", "rev-vdW-DF2": [0.47, 1.58, -1.3, 1.4, 3.4], "r²SCAN+rVV10": [0.55, 1.74, -3.0, 0.0, 2.2], "optB88-vdW": [0.34, 1.5, -0.5, 2.1, 4.0], "RPBE": [0.12, 1.29, 1.7, 4.0, 5.5], "bonds_at_the_saddle": "C–H 1.41 Å", "log10_prefactor": 15.3}, {"step": "CCHCHCHCC* → CCHCHCHC* + C*", "rev-vdW-DF2": [-0.56, 0.9, 4.0, 5.6, 6.7], "r²SCAN+rVV10": [-0.75, 0.92, 3.8, 5.4, 6.6], "optB88-vdW": [-0.4, 1.0, 3.0, 4.8, 6.0], "RPBE": [-0.23, 1.04, 2.5, 4.4, 5.7], "bonds_at_the_saddle": "C–C 1.92 Å", "log10_prefactor": 13.5}, {"step": "2 H* → H2*", "times": "11/2", "rev-vdW-DF2": [0.96, 1.01, 4.0, 6.0, 7.3], "r²SCAN+rVV10": [1.18, 1.19, 2.2, 4.4, 6.0], "optB88-vdW": [0.88, 0.95, 4.7, 6.5, 7.8], "RPBE": [0.77, 0.93, 4.9, 6.7, 7.9], "bonds_at_the_saddle": "H–H 0.76 Å", "log10_prefactor": 14.9}, {"step": "H2* → H2(g)", "times": "11/2", "rev-vdW-DF2": [0.05, 0.05, 11.1, 11.0, 11.0], "r²SCAN+rVV10": [0.06, 0.06, 11.0, 10.9, 10.9], "optB88-vdW": [0.06, 0.06, 11.0, 10.9, 10.9], "RPBE": [-0.02, 0.0, 11.8, 11.6, 11.5], "log10_prefactor": 11.4}, {"step": "Ir* → Ir(s)", "reaction_energy_eV": {"rev-vdW-DF2": -1.83, "r²SCAN+rVV10": -1.93, "optB88-vdW": -1.73, "RPBE": -1.72}}]}, {"dose": "HCOOH", "sum": "CCHCHC(C)CHC* + CCHCHCHC* + 13 HCOOH(g) + C* → 26 CO(g) + 16 H2(g)", "steps": [{"step": "CCHCHC(C)CHC* → CCHCHCCHC* + C*", "rev-vdW-DF2": [0.07, 1.46, -2.2, 0.4, 2.3], "r²SCAN+rVV10": [-0.01, 1.42, -1.8, 0.8, 2.6], "optB88-vdW": [0.04, 1.51, -2.7, 0.1, 2.0], "RPBE": [0.05, 1.61, -3.8, -0.9, 1.2], "bonds_at_the_saddle": "C–C 2.71 Å", "log10_prefactor": 13.3}, {"step": "CCHCHCCHC* → CHCCHCHC* + C*", "rev-vdW-DF2": [0.17, 1.29, -0.2, 2.1, 3.8], "r²SCAN+rVV10": [0.1, 1.31, -0.5, 1.9, 3.6], "optB88-vdW": [0.2, 1.27, -0.1, 2.2, 3.9], "RPBE": [0.21, 1.31, -0.4, 1.9, 3.6], "bonds_at_the_saddle": "C–C 2.23 Å", "log10_prefactor": 13.4}, {"step": "CCHCHCHC* → CHCHCHC* + C*", "rev-vdW-DF2": [0.59, 1.66, -4.9, -1.9, 0.2], "r²SCAN+rVV10": [0.45, 1.64, -4.8, -1.8, 0.3], "optB88-vdW": [0.71, 1.67, -5.1, -2.1, 0.1], "RPBE": [0.73, 1.72, -5.6, -2.5, -0.3], "bonds_at_the_saddle": "C–C 2.58 Å", "log10_prefactor": 12.6}, {"step": "CHCCHCHC* → CCHCHC* + CH*", "note": "Its lowest proposed path had no saddle. Any further barrier is the height of a pose on that path over the lowest one.", "rev-vdW-DF2": [-0.46, 3.3, 4.9, 6.1], "r²SCAN+rVV10": [-0.66, 0.95, 3.2, 4.9, 6.1], "optB88-vdW": [-0.28, 0.99, 2.8, 4.5, 5.8], "RPBE": [-0.27, 0.98, 2.9, 4.6, 5.8], "log10_prefactor": 13.2}, {"step": "HCOOH(g) → HCOOH*", "times": "13", "rev-vdW-DF2": [-0.74, 0.0, 5.1, 5.0, 5.0], "r²SCAN+rVV10": [-0.96, 0.0, 5.1, 5.0, 5.0], "optB88-vdW": [-0.75, 0.0, 5.1, 5.0, 5.0], "RPBE": [-0.06, 0.0, 1.6, 1.7, 1.7]}, {"step": "HCOOH* → HCO* + OH*", "times": "13", "rev-vdW-DF2": [0.11, 0.39, 7.9, 8.6, 9.0], "r²SCAN+rVV10": [0.0, 0.32, 8.6, 9.2, 9.6], "optB88-vdW": [0.12, 0.39, 7.9, 8.5, 9.0], "RPBE": [0.38, 0.68, 4.8, 6.0, 6.9], "bonds_at_the_saddle": "C–O 1.95 Å", "log10_prefactor": 12.0}, {"step": "CHCHCHC* → CHCHC* + CH*", "times": "2", "rev-vdW-DF2": [-0.22, 0.89, 4.4, 6.0, 7.1], "r²SCAN+rVV10": [-0.3, 0.92, 4.0, 5.7, 6.8], "optB88-vdW": [-0.18, 3.8, 5.5, 6.7], "RPBE": [-0.19, 0.93, 3.9, 5.6, 6.7], "bonds_at_the_saddle": "C–C 1.95 Å", "log10_prefactor": 13.7}, {"step": "CHCHC* → CHC* + CH*", "times": "2", "rev-vdW-DF2": [0.0, 1.27, 0.6, 2.9, 4.5], "r²SCAN+rVV10": [-0.08, 1.32, 0.2, 2.5, 4.1], "optB88-vdW": [0.05, 1.3, 0.4, 2.7, 4.3], "RPBE": [0.01, 1.29, 0.5, 2.8, 4.4], "bonds_at_the_saddle": "C–C 2.00 Å", "log10_prefactor": 14.1}, {"step": "CHC* → CH* + C*", "times": "2", "rev-vdW-DF2": [-0.72, 0.72, 5.1, 6.4, 7.3], "r²SCAN+rVV10": [-0.79, 0.73, 5.1, 6.4, 7.3], "optB88-vdW": [-0.68, 0.74, 5.0, 6.3, 7.2], "RPBE": [-0.65, 0.76, 4.8, 6.1, 7.1], "bonds_at_the_saddle": "C–C 2.29 Å", "log10_prefactor": 12.8}, {"step": "HCO* → CO* + H*", "times": "26", "rev-vdW-DF2": [-1.07, 0.51, 8.8, 9.6, 10.2], "r²SCAN+rVV10": [-1.16, 0.61, 7.7, 8.8, 9.5], "optB88-vdW": [-1.07, 0.5, 8.9, 9.7, 10.3], "RPBE": [-1.24, 0.36, 10.4, 10.9, 11.3], "bonds_at_the_saddle": "C–H 1.18 Å", "log10_prefactor": 14.1}, {"step": "CO* → CO(g)", "times": "26", "rev-vdW-DF2": [2.18, 2.18, -6.5, -2.7, 0.0], "r²SCAN+rVV10": [2.43, 2.43, -9.2, -4.8, -1.8], "optB88-vdW": [2.13, 2.13, -6.0, -2.3, 0.4], "RPBE": [1.8, 1.8, -2.5, 0.7, 2.9], "log10_prefactor": 16.5}, {"step": "CCHCHC* + H* → CHCHCHC*", "rev-vdW-DF2": [0.28, 0.6, 6.7, 7.8, 8.5], "r²SCAN+rVV10": [0.36, 0.63, 6.4, 7.5, 8.3], "optB88-vdW": [0.21, 0.64, 6.3, 7.4, 8.2], "RPBE": [0.22, 0.61, 6.5, 7.7, 8.4], "bonds_at_the_saddle": "C–H 1.46 Å", "log10_prefactor": 13.0}, {"step": "CH* + OH* → CHOH*", "times": "13", "rev-vdW-DF2": [0.32, 0.92, 3.3, 5.1, 6.3], "r²SCAN+rVV10": [0.46, 1.02, 2.3, 4.2, 5.5], "optB88-vdW": [0.25, 0.87, 3.8, 5.5, 6.6], "RPBE": [0.06, 0.84, 4.1, 5.7, 6.8], "bonds_at_the_saddle": "C–O 2.06 Å", "log10_prefactor": 13.1}, {"step": "CHOH* → HCO* + H*", "times": "13", "rev-vdW-DF2": [-0.3, 0.39, 10.2, 10.6, 11.0], "r²SCAN+rVV10": [-0.4, 0.44, 9.7, 10.2, 10.6], "optB88-vdW": [-0.29, 0.4, 10.1, 10.6, 10.9], "RPBE": [-0.14, 0.45, 9.6, 10.1, 10.5], "bonds_at_the_saddle": "O–H 1.40 Å", "log10_prefactor": 14.1}, {"step": "C* + H* → CH*", "times": "6", "rev-vdW-DF2": [-0.47, 0.63, 6.5, 7.6, 8.4], "r²SCAN+rVV10": [-0.37, 0.68, 6.0, 7.2, 8.1], "optB88-vdW": [-0.5, 0.66, 6.2, 7.3, 8.2], "RPBE": [-0.54, 0.62, 6.6, 7.7, 8.5], "bonds_at_the_saddle": "C–H 1.53 Å", "log10_prefactor": 13.2}, {"step": "2 H* → H2*", "times": "16", "values": "as above"}, {"step": "H2* → H2(g)", "times": "16", "values": "as above"}]}]}, "competing_reactions": {"fastest_steps_of_each_reactant_and_ligand": {"Ir(EtCp)(chd)*": [{"step": "Ir(EtCp)(chd)* → Ir(chd)* + (EtCp)*", "values": "as above"}, {"step": "Ir(EtCp)(chd)* → Ir(cyclo[CH2CHCHCHCHCH])(EtCp)* + H*", "rev-vdW-DF2": [-2.67, 0.52, 8.6, 9.6, 10.2], "r²SCAN+rVV10": [-2.94, 0.67, 7.0, 8.2, 9.1], "optB88-vdW": [-2.51, 0.51, 8.7, 9.6, 10.2], "RPBE": [-1.53, 0.06, 13.0, 13.1, 13.1], "bonds_at_the_saddle": "C–H 1.61 Å", "log10_prefactor": 14.1}, {"step": "Ir(EtCp)(chd)* → Ir(cyclo[C(CHCH3)CHCHCHCH])(chd)* + H*", "rev-vdW-DF2": [-2.99, 0.61, 8.1, 9.1, 9.9], "r²SCAN+rVV10": [-3.33, 0.62, 7.9, 9.0, 9.8], "optB88-vdW": [-2.77, 0.73, 6.8, 8.0, 9.0], "RPBE": [-1.42, 0.77, 6.4, 7.7, 8.7], "bonds_at_the_saddle": "C–H 1.44 Å", "log10_prefactor": 14.5}, {"step": "Ir(EtCp)(chd)* → Ir(EtCp)(chd)(g)", "rev-vdW-DF2": [1.29, 1.29, 5.0, 7.3, 9.0], "r²SCAN+rVV10": [1.71, 1.71, 0.5, 3.6, 5.8], "optB88-vdW": [1.39, 1.39, 3.9, 6.4, 8.2], "RPBE": [-0.55, 0.0, 13.0, 13.1, 13.1], "log10_prefactor": 18.7}], "HCOOH*": [{"step": "HCOOH* → HCOO* + H*", "rev-vdW-DF2": [-0.62, 0.39, 10.0, 10.5, 10.9], "r²SCAN+rVV10": [-0.78, 0.41, 9.8, 10.3, 10.7], "optB88-vdW": [-0.63, 0.37, 10.2, 10.7, 11.0], "RPBE": [-0.43, 0.43, 9.6, 10.2, 10.6], "bonds_at_the_saddle": "O–H 1.61 Å", "log10_prefactor": 14.0}, {"step": "HCOOH* → HCOOH(g)", "rev-vdW-DF2": [0.74, 0.74, 9.2, 10.4, 11.3], "r²SCAN+rVV10": [0.96, 0.96, 6.8, 8.5, 9.6], "optB88-vdW": [0.75, 0.75, 9.0, 10.3, 11.2], "RPBE": [0.06, 0.06, 13.0, 13.1, 13.1], "log10_prefactor": 16.9}, {"step": "HCOOH* → HCO* + OH*", "values": "as above"}], "(EtCp)*": [{"step": "(EtCp)* → cyclo[C(CHCH3)CHCHCHCH]* + H*", "values": "as above"}], "chd*": [{"step": "chd* → cyclo[CH2CHCHCHCHCH]* + H*", "rev-vdW-DF2": [-0.48, 0.44, 9.2, 9.8, 10.3], "r²SCAN+rVV10": [-0.6, 0.4, 9.6, 10.2, 10.6], "optB88-vdW": [-0.42, 0.53, 8.2, 9.0, 9.6], "RPBE": [-0.35, 0.56, 7.9, 8.8, 9.4], "bonds_at_the_saddle": "C–H 1.48 Å", "log10_prefactor": 13.7}, {"step": "chd* → chd(g)", "rev-vdW-DF2": [2.53, 2.53, -7.9, -3.2, 0.0], "r²SCAN+rVV10": [2.96, 2.96, -12.5, -7.0, -3.3], "optB88-vdW": [2.38, 2.38, -6.3, -1.9, 1.1], "RPBE": [0.81, 0.81, 10.5, 11.9, 12.9], "log10_prefactor": 19.0}]}, "the_precursor_alone": {"about": "One dose and purge of the precursor on the clean face at 400 °C, in rev-vdW-DF2's simulation.", "gases_given_off_less_taken_up_per_nm2": {"H2(g)": 7.2, "Ir(EtCp)(chd)(g)": -1.4, "C6H6(g)": 0.3}, "left_on_each_nm2": {"CCHCHC(C)CHC*": 1.3, "CCHCHCHC*": 1.1, "CCHCHC*": 0.45, "C*": 0.38}, "one_of_its_routes": "Ir(EtCp)(chd)(g) → Ir(s) + C6H6(g) + CCHCHC(C)CHC* + 4 H2(g)", "steps": [{"step": "Ir(EtCp)(chd)(g) → Ir(EtCp)(chd)*", "values": "as above"}, {"step": "Ir(EtCp)(chd)* → Ir(chd)* + (EtCp)*", "values": "as above"}, {"step": "Ir(chd)* → Ir(cyclo[CH2CHCHCHCHCH])* + H*", "values": "as above"}, {"step": "(EtCp)* → cyclo[C(CHCH3)CHCHCHCH]* + H*", "values": "as above"}, {"step": "Ir(cyclo[CH2CHCHCHCHCH])* → Ir* + cyclo[CH2CHCHCHCHCH]*", "values": "as above"}, {"step": "cyclo[C(CHCH3)CHCHCHCH]* → cyclo[C(CHCH2)CHCHCHCH]* + H*", "values": "as above"}, {"step": "cyclo[C(CHCH2)CHCHCHCH]* → cyclo[C(CHCH)CHCHCHCH]* + H*", "values": "as above"}, {"step": "cyclo[C(CHCH)CHCHCHCH]* → cyclo[C(CHC)CHCHCHCH]* + H*", "values": "as above"}, {"step": "cyclo[C(CHC)CHCHCHCH]* → cyclo[C(CHC)CCHCHCH]* + H*", "values": "as above"}, {"step": "cyclo[CH2CHCHCHCHCH]* → C6H6* + H*", "values": "as above"}, {"step": "cyclo[C(CHC)CCHCHCH]* → cyclo[C(CHC)CCCHCH]* + H*", "values": "as above"}, {"step": "cyclo[C(CHC)CCCHCH]* → CCHCHC(C)CHC*", "values": "as above"}, {"step": "C6H6* → C6H6(g)", "rev-vdW-DF2": [2.29, 2.29, -6.0, -1.8, 1.1], "r²SCAN+rVV10": [2.73, 2.73, -10.8, -5.8, -2.3], "optB88-vdW": [2.04, 2.04, -3.4, 0.3, 2.9], "RPBE": [0.5, 0.5, 13.0, 13.1, 13.1], "log10_prefactor": 18.3}, {"step": "2 H* → H2*", "times": "4", "values": "as above"}, {"step": "H2* → H2(g)", "times": "4", "values": "as above"}, {"step": "Ir* → Ir(s)", "values": "as above"}]}, "by_thermodynamics": {"about": "Each reactant's most favourable overall reaction by itself or with the film, whatever its rate, among the calculated solids and this network's gases, by rev-vdW-DF2's free energy at 300 °C.", "Ir(EtCp)(chd)": {"reaction": "Ir(EtCp)(chd)(g) → Ir(s) + 35/4 C(s) + 17/4 CH4(g)", "electronic energy, and free energy at 200, 300 and 400 °C with each gas at 1 bar, in eV": {"rev-vdW-DF2": [-5.58, -7.75, -8.15, -8.54], "r²SCAN+rVV10": [-5.75, -7.93, -8.33, -8.71], "optB88-vdW": [-5.77, -7.94, -8.34, -8.73], "RPBE": [-4.66, -6.84, -7.24, -7.62]}, "agreement": "The functionals agree on the sign at 300 °C, where they differ by up to 1.10 eV, or 14% of its mean size."}, "HCOOH": {"reaction": "HCOOH(g) → 3/4 CO2(g) + 1/4 CH4(g) + 1/2 H2O(g)", "electronic energy, and free energy at 200, 300 and 400 °C with each gas at 1 bar, in eV": {"rev-vdW-DF2": [-0.48, -0.78, -0.84, -0.9], "r²SCAN+rVV10": [-0.51, -0.81, -0.87, -0.93], "optB88-vdW": [-0.5, -0.8, -0.86, -0.92], "RPBE": [-0.62, -0.92, -0.98, -1.04]}, "agreement": "The functionals agree on the sign at 300 °C, where they differ by up to 0.14 eV, or 16% of its mean size."}}, "decomposition_in_the_gas": {"method": "Single points in Gaussian bases in our DFT code, on PBE0-D3(BJ) structures, for the single steps that a search with the learned potential OrbMol-v2 found likeliest. Saddles have transition-state theory's rates, and bonds that break without one a ceiling, from rejoining at every collision. The rates are for 10 Pa of the vapour in 100 Pa of N2, and are forward ones alone, so less is lost where the products rejoin. Surfaces, chains and routes of several steps aren't counted, and can be far faster. Against 5 measured rates of silanes' and aluminium alkyls' eliminations at high pressure, the rates were off by a mean factor of 18.1 in ωB97M-V, 19.8 in PBE0-D3(BJ) and 86.0 in r²SCAN-D4. As free-energy barriers, in ωB97M-V, 8 differences between them of over 0.2 eV (0.68 on average) were 29% off, and 100% had the right sign. So ωB97M-V missed our pass mark (tenfold, with differences under 50% off and 85% right in sign). No transition metal's rate was checked, nor the slowing at low pressure. These rates aren't in the simulation.", "Ir(EtCp)(chd)": {"fastest_at_400_°C": "Ir(EtCp)(chd) → Ir(cyclo[C(CH2)CHCHCHCH])(chd) + CH3", "doubts": ["A cyclic diene can pass its hydrogens to the metal and on to another ligand, or lose them as H2, in several steps, which the total lacks."], "log10 of a ceiling on the calculated channels' forward rate per second at 200, 300 and 400 °C": {"ωB97M-V": [-18.8, -12.1, -7.4], "PBE0-D3(BJ)": [-17.1, -10.7, -6.2], "r²SCAN-D4": [-13.6, -7.8, -3.8], "ωB97M(2)": [-19.1, -12.3, -7.6], "CCSD(T)": [-18.1, -11.6, -7.0]}}, "HCOOH": {"fastest_at_400_°C": "HCOOH → H2O + CO", "log10 of the calculated channels' forward rate per second at 200, 300 and 400 °C": {"ωB97M-V": [-18.4, -13.1, -9.4], "PBE0-D3(BJ)": [-18.0, -12.8, -9.1], "r²SCAN-D4": [-16.7, -11.7, -8.2], "ωB97M(2)": [-18.3, -13.0, -9.3], "CCSD(T)": [-18.4, -13.1, -9.3]}}}}, "simulated_growth": {"about": "Simulated every 25 °C. Growth is the metal's atoms a nm² in the last cycle, and counts from 0.15. It's unlimited, as in chemical vapour deposition, if it's over 30 or if a dose of the precursor by itself still deposits over a quarter as much after 200 to 1,900 s of it, on the shared steps, which lack any traps or routes that this cycle's add. That deposit may then still be changing, by tenfold or more. What one reactant deposits otherwise is named at about that share, and etching is a net loss of the metal. Such rates assume an endless supply of gas. Self-limited growth needn't be saturated, since the cycle may clear the residues that stop a reactant by itself. A window is where growth is self-limited, the metal's share of the deposit is within 9 at.% of the film's, the precursor doesn't go on depositing with its residues, and no foreign solid is named. One is named only if it's favoured at the end of every dose (in unlimited growth, of the precursor's), among the elements and the incomplete set of compounds, nearly all binary, that were calculated. The face also has to hold over one atom a nm² of each of its foreign elements, even if only in whole ligands, so a solid may be favoured within a window too. Of several, the one that gains most for each of its atoms is named, though another may be more stable. All four functionals put every checked deposition from a halide, a carbonyl or RuO4 too far uphill, by about half of its enthalpy's mean size, so a lack of growth, or etching, may be false even where they agree.", "doubt": "The precursor's carbon has no sink in the model's main runs, so any that stays shuts the face, and limits the growth by assumption. A lack of deposition by the precursor alone, or a window's upper end, is therefore no sign that it's stable. In the other limit, if its carbon can also become graphite with no barrier, which may be too easy, the precursor alone first goes on depositing at 350 °C in rev-vdW-DF2. Only bare C atoms and chains become graphite, so any other fragments can jam the face, and delay that by over 100 K.", "rev-vdW-DF2": {"outcomes": {"50 °C": "no growth of Ir", "75 to 350 °C": "no growth of Ir, with solid C favoured", "375 to 425 °C": "self-limited growth, with solid C favoured", "450 to 650 °C": "self-limited growth"}, "°C": [100, 150, 200, 250, 300, 350, 400], "Ir in a cycle": [0, 0, 0, 0, 0, 0.0061, 1.1], "Ir from the precursor alone, with no sink for its carbon": [0, 0, 0, 0, 0, 0, 0], "Ir from the precursor alone, if its residues can form solids, and its carbon graphite, with no barrier": [0, 0, 0, 0, 0, 0.45, 3.6], "C left in broken ligands by its first dose": [16, 17, 17, 16, 17, 17, 17], "at_350_°C_where_the_cycles_give_no_growth": {"left_on_each_nm2": {"CCHCHC*": 2.6, "CCHCHCHC*": 1.4, "O*": 0.21, "CCHCHC(C)CHC*": 0.099}, "most_limiting_step": "CH* + OH* → CHOH*, in the dose and purge of HCOOH. Its barrier on the bare face is 0.92 eV. Made ten times faster both ways, it raises the growth a few cycles later from 0.0061 to 0.039, the most of 43 tried that pile up no residue. Over the last 20 of 200 more cycles the mean growth is 0.047 with that haste, and 0.0062 without."}}, "r²SCAN+rVV10": {"outcomes": {"50 to 425 °C": "no growth of Ir, with solid C favoured", "450 to 475 °C": "self-limited growth, with solid C favoured", "500 to 650 °C": "self-limited growth"}, "°C": [100, 150, 200, 250, 300, 350, 400], "Ir in a cycle": [0, 0, 0, 0, 0, 0, 0], "Ir from the precursor alone, with no sink for its carbon": [0, 0, 0, 0, 0, 0, 0], "Ir from the precursor alone, if its residues can form solids, and its carbon graphite, with no barrier": [0, 0, 0, 0, 0, 0, 2.2], "C left in broken ligands by its first dose": [17, 17, 18, 17, 17, 18, 18], "at_400_°C_where_the_cycles_give_no_growth": {"left_on_each_nm2": {"CCHCHC*": 2.7, "CCHCHCHC*": 1.3, "O*": 0.34, "CCHCHC(C)CHC*": 0.12}, "most_limiting_step": "Ir(EtCp)(chd)* → Ir(cyclo[C(CHCH3)CHCHCHCH])(chd)* + H*, in the dose and purge of Ir(EtCp)(chd). Its barrier on the bare face is 0.62 eV. Made ten times faster both ways, it raises the growth a few cycles later from 0.00036 to 0.0013, the most of 7 tried that pile up no residue. Over the last 20 of 200 more cycles the mean growth is 0.00092 with that haste, and 0.00032 without."}}, "optB88-vdW": {"outcomes": {"50 °C": "no growth of Ir", "75 to 350 °C": "no growth of Ir, with solid C favoured", "375 to 425 °C": "self-limited growth, with solid C favoured", "450 to 650 °C": "self-limited growth"}, "°C": [100, 150, 200, 250, 300, 350, 400], "Ir in a cycle": [0.0057, 0, 0, 0, 0, 0.013, 1.8], "Ir from the precursor alone, with no sink for its carbon": [0.018, 0, 0, 0, 0, 0, 0], "Ir from the precursor alone, if its residues can form solids, and its carbon graphite, with no barrier": [0.018, 0, 0, 0, 0, 0.87, 4.6], "C left in broken ligands by its first dose": [10, 15, 17, 17, 18, 18, 18], "at_350_°C_where_the_cycles_give_no_growth": {"left_on_each_nm2": {"CCHCHCHC*": 1.9, "CCHCHC*": 1.3, "O*": 0.65, "CCHCHC(C)CHC*": 0.49}, "most_limiting_step": "CH* + OH* → CHOH*, in the dose and purge of HCOOH. Its barrier on the bare face is 0.87 eV. Made ten times faster both ways, it raises the growth a few cycles later from 0.013 to 0.052, the most of 46 tried that pile up no residue. Over the last 20 of 200 more cycles the mean growth is 0.066 with that haste, and 0.0097 without."}}, "RPBE": {"outcomes": {"50 to 650 °C": "no growth of Ir"}, "°C": [100, 150, 200, 250, 300, 350, 400], "Ir in a cycle": [0, 0, 0, 0, 0, 0, 0], "Ir from the precursor alone, with no sink for its carbon": [0, 0, 0, 0, 0, 0, 0], "Ir from the precursor alone, if its residues can form solids, and its carbon graphite, with no barrier": [0, 0, 0, 0, 0, 0, 0], "C left in broken ligands by its first dose": [0, 0, 0, 0, 0, 0, 0], "at_400_°C_where_the_cycles_give_no_growth": {"left_on_each_nm2": {}, "most_limiting_step": "Ir(EtCp)(chd)* → Ir(cyclo[CH2CHCHCHCHCH])(EtCp)* + H*, in the dose and purge of Ir(EtCp)(chd). Its barrier on the bare face is 0.06 eV. Made ten times faster both ways, it raises the growth a few cycles later from 1.3e-05 to 2.3e-05, the most of 39 tried that pile up no residue. Over the last 20 of 200 more cycles the mean growth is 2.3e-05 with that haste, and 1.3e-05 without."}}, "rev-vdW-DF2, if every adsorbate crowds every other": {"50 to 75 °C": "no growth of Ir", "100 to 350 °C": "no growth of Ir, with solid C favoured", "375 to 400 °C": "self-limited growth, with solid C favoured", "425 to 650 °C": "self-limited growth"}}, "one_simulated_cycle": {"about": "Cycle 9 of rev-vdW-DF2's simulation at 400 °C, on each nm². Only the largest amounts are given.", "doses": [{"dose": "Ir(EtCp)(chd)", "gases_given_off_less_taken_up": {"H2(g)": 4.6, "Ir(EtCp)(chd)(g)": -1.1, "C6H6(g)": 0.57}, "left_after_its_purge": {"CCHCHC(C)CHC*": 1.5, "CCHCHCHC*": 0.76, "CCHCHC*": 0.52, "C*": 0.39}}, {"dose": "HCOOH", "gases_given_off_less_taken_up": {"HCOOH(g)": -300000, "H2(g)": 300000, "CO2(g)": 300000, "CO(g)": 3000, "H2O(g)": 3000}, "left_after_its_purge": {"C*": 2.5, "CCHCHC*": 0.45, "CCHCHCHC*": 0.28}}]}, "simulated_window_up_to_400_°C": {"rev-vdW-DF2": "none", "r²SCAN+rVV10": "none", "optB88-vdW": "none", "RPBE": "none", "agreement": "No functional has one.", "rev-vdW-DF2, if every adsorbate crowds every other": "none", "self-limited growth, without the window's other conditions": {"rev-vdW-DF2": "375 to 400 °C", "r²SCAN+rVV10": "none", "optB88-vdW": "375 to 400 °C", "RPBE": "none"}}}